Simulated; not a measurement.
{"formula": "Ac2H4Te", "space_group": "R-3m", "property": "Bader charges", "method": {"name": "r²SCAN, with Bader's analysis of the density", "program": "our DFT code", "known_error": "In our tests on over 100 crystals, our DFT code's and VASP's mean charges of an element differed by 0.01 e in the median, and by about 0.3 e at most, in perchlorates, where our DFT code's match a calculation with all the electrons."}, "notes": ["A Bader charge is not an oxidation state: in a salt it's usually smaller, and in an alloy it also counts how the atoms share the space.", "Our own script averages the atoms' charges, and gives any maximum of the density on a bond between two like atoms of a non-metal or metalloid to those atoms.", "The values leave out spin–orbit coupling.", "The remaining notes are on the crystal's structure and ground state.", "The gap in r²SCAN is typically 20 to 30% too narrow, by our tests.", "With spin–orbit coupling a gap in r²SCAN is usually too narrow, so it needn't be nearer the real one than the gap without."], "structure": {"cell": {"a": 4.3, "c": 24.753}, "sites": [["Ac", "6c", 0, 0, 0.2392], ["H", "6c", 0, 0, 0.1367], ["H", "6c", 0, 0, 0.4354], ["Te", "3a", 0, 0, 0]], "relaxed_in": "r²SCAN", "starting_structure": "a calculated one from the Alexandria database"}, "values": {"mean_charges_e": {"Ac": 1.99, "H": -0.68, "Te": -1.24}, "mean_basin_volumes_Å3": {"Ac": 24.4, "H": 10.7, "Te": 40.5}}, "ground_state": {"method": "r²SCAN", "program": "our DFT code", "energy_above_hull_meV_per_atom": 0, "magnetic_order": "none"}, "run_times": {"this_property": ["Our DFT code, r²SCAN single point with Bader charges (7 atoms, 338 k-points): 15 s on 4 vCPUs (Intel Xeon)."]}}